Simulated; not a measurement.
{"formula": "LiAsF6·H2O", "space_group": "Imma", "property": "quasiparticle band gap", "method": {"name": "G₀W₀ from r²SCAN, without phonons or spin–orbit coupling, but for the values that name the coupling", "program": "dft", "known_error": "In our tests on 11 crystals to which it gave over 7 eV, G₀W₀ from r²SCAN missed the measured band gap by 0.45 eV on average and by up to 0.9, and was too wide in all five oxides and too narrow in three of four fluorides."}, "notes": ["For the gap with spin–orbit coupling, each band edge is moved as the coupling moves it in r²SCAN.", "Excitons absorb light below this gap: by some tens of meV in a covalent semiconductor, by up to several tenths of an eV in an oxide, and by 1 to 4 eV where molecular ions or separate groups, such as NO₂⁻ or VO₄³⁻, hold them.", "The DFT code gives the quasiparticle levels, and our own scripts extrapolate them in plane waves and k-points and interpolate them onto a denser mesh of k-points.", "Coordinates of k are in the reciprocal axes of the conventional cell."], "caution": "Some of these results are doubtful; see the notes after them.", "values": {"band_gap_eV": 10.48, "gap_type": "direct, or nearly so", "valence_top_at": "Γ", "conduction_bottom_at": "Γ", "least_direct_gap_eV": 10.48, "numerical_error_eV": 0.07, "quasiparticle_weight_at_valence_top": 0.84, "quasiparticle_weight_at_conduction_bottom": 0.88, "gap_between_the_same_states_in_r²SCAN_eV": 5.68, "gap_between_the_same_states_with_bare_exchange_eV": 17.0, "band_gap_with_spin_orbit_eV": 10.49, "least_direct_gap_with_spin_orbit_eV": 10.49}, "structure": {"cell": {"a": 7.406, "b": 10.491, "c": 6.13}, "sites": [["Li", "4c", 0.25, 0.25, 0.25], ["H", "8h", 0, 0.1766, 0.5142], ["As", "4a", 0, 0, 0], ["O", "4e", 0, 0.25, 0.418], ["F", "8h", 0, 0.0293, 0.7221], ["F", "16j", 0.1663, 0.1157, 0.035]], "relaxed_in": "r²SCAN", "starting_structure": "a measured one from the Crystallography Open Database"}, "ground_state": {"method": "r²SCAN", "program": "dft", "energy_above_hull_meV_per_atom": 0, "band_gap_eV": 5.68, "magnetic_order": "none"}, "notes_on_the_results": {"notes": ["Other k-points, in another valley or along a flat band, lie so near an edge in energy that whether the gap is direct is too close to tell. Taken at face value, the valence band is 0.02 eV lower at a point near k = (0, 0, 0.33) than at Γ.", "On 32 k-points, with the screening and the empty bands cut off at 100 eV, G₀W₀'s gap is an unconverged 10.31 eV. Extrapolating the mesh, from 16 and 32 points, changes that by −0.01 eV. Extrapolating the basis, by runs with harder PAW files and cutoffs of up to 260 eV on a coarser mesh, and by a remainder that is fitted to higher cutoffs in small cells, changes it by +0.19 eV. The numerical error is about ±0.07 eV, mostly from the basis.", "Leaving out phonons usually makes so wide a gap wider than the real one, but G₀W₀ itself can fall short here, and the two errors then partly cancel: against measured gaps with the phonons' narrowing removed, G₀W₀ from r²SCAN was 0.3 eV too narrow in MgO and 0.9 in LiF.", "Spin–orbit coupling changes r²SCAN's gap by under 0.02 eV."]}, "run_times": {"this_property": ["G₀W₀@r²SCAN quasiparticle energies with their ground state, 4 runs (22 atoms): from 24 s (4 k-points, 609 bands, 100 eV screening cutoff) to 92 s (4 k-points, 1,214 bands, 165 eV screening cutoff) on 4 vCPUs (AMD EPYC), summing to 3.6 min.", "G₀W₀@r²SCAN quasiparticle energies with their ground state, 2 runs (22 atoms): 17 s (32 k-points, 609 bands, 100 eV screening cutoff) and 39 s (4 k-points, 2,335 bands, 260 eV screening cutoff) on 16 vCPUs (Intel Xeon).", "r²SCAN single point with band energies (22 atoms, 45 k-points, bands at 4 k-points): 6 s on 4 vCPUs (AMD EPYC 9R14).", "r²SCAN+SOC single point with band energies (22 atoms, 45 k-points, with a search for the band edges over many further k-points): 26 s on 16 vCPUs (Intel Xeon).", "Together these used 37 vCPU-minutes."]}}